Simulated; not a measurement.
{"formula": "Bi2InTe4", "space_group": "R-3m", "property": "a calculation that gave no result", "of": {"calculation": "the Boltzmann equation for a metal", "settings": {"spin-orbit": false, "functional": "r2SCAN"}}, "method": {"name": "An attempt at harmonic phonons and their coupling to the electrons by linear response in r²SCAN, without spin–orbit coupling, and then at the Boltzmann equation", "program": "dft"}, "caution": "The crystal's structure or ground state is in some doubt; see the notes after the results.", "structure": {"cell": {"a": 4.366, "c": 42.356}, "sites": [["Bi", "6c", 0, 0, 0.4247], ["In", "3a", 0, 0, 0], ["Te", "6c", 0, 0, 0.1323], ["Te", "6c", 0, 0, 0.2912]], "relaxed_in": "r²SCAN+rVV10", "starting_structure": "a calculated one from the Alexandria database"}, "ground_state": {"method": "r²SCAN+rVV10", "program": "dft", "energy_above_hull_meV_per_atom": 35, "magnetic_order": "none"}, "notes_on_the_results": {"notes": ["The script that sets up and analyses its runs stopped with an error, which tells nothing about the crystal or the program.", "The remaining notes are on the crystal's structure and ground state.", "Spin–orbit coupling takes the ground state's density of states at the Fermi level from 0.51 to 0.67 per eV per atom. So large a change may come from a sharp peak, and is then unreliable."]}, "run_times": {"this_calculation": ["r²SCAN single point (7 atoms, 49 k-points): 5 s on 4 vCPUs (AMD EPYC).", "r²SCAN relaxation (7 atoms, 196 k-points, 6 steps): 17 s on 4 vCPUs (AMD EPYC).", "r²SCAN relaxation (7 atoms, 432 k-points, 3 steps): 8 s on 16 vCPUs (AMD EPYC).", "r²SCAN DFPT electron–phonon coupling with its ground state, Boltzmann resistivity and Eliashberg equations, 2 runs (7 atoms): 9.2 min (128 k-points, 16-point q-mesh, 3,456-point fine k- and q-mesh) and 30 min (392 k-points, 49-point q-mesh, 3,136-point fine k- and q-mesh) on 60 vCPUs (Intel Xeon).", "Together these used 39 vCPU-hours."]}}